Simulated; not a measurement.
{"property": "core-level binding energies and their shifts (XPS)", "surface": "bare monoclinic ZrO₂(-111)", "species": "SiH2Cl2 (dichlorosilane), after a reaction on the surface. It is split into ClH2Si (bonded to the surface's O and Zr) and Cl (bonded to the surface's Zr). Within the adsorbate 1 Si–Cl bond opened.", "structure_from": "r²SCAN+rVV10 in our DFT code relaxed it, after a search with a learned potential. That search was for the whole adsorbate and met this product on the way, so other products may lie lower, and the barrier to it wasn't calculated. In that functional it lies at -2.72 eV from the clean slab and the free adsorbate.", "series": ["Core levels of the products of the adsorption of the chlorosilanes on bare monoclinic ZrO₂(-111), changing the number of Cl", "Core levels of the products of the adsorption of the disubstituted silanes, SiH2X2, on bare monoclinic ZrO₂(-111), changing the group X", "Core levels of the products of the adsorption of SiH2Cl2 on bare oxides, changing the oxide", "Core levels of the products of the adsorption of SiH2Cl2 on monoclinic ZrO₂(-111), changing how the surface is ended"], "slab": "The slab was cut from the bulk crystal, with 3 trilayers, of which the lowest is held. Its back is bare and relaxed. Here its cell has 72 O, 36 Zr, Si, 2 H and 2 Cl in all, on 1.33 nm², which makes 0.75 of the added species per nm².", "definition": "A binding energy is the energy that takes one electron out of that atom's core shell, with the other electrons relaxed and the nuclei held, as in the main line of an X-ray photoelectron spectrum (XPS). It counts from the clean face's vacuum level, with the substrate's own lines held where they are on the clean face, as spectra are aligned in practice. A measured spectrum counts from the sample's Fermi level, and so lies several eV lower, so it's the distances between the lines here, the substrate's included, that compare with one. A shift is this line less the other, so that a positive one is a higher binding energy. Its initial-state part is the change in the depth of the shell's Kohn–Sham level without a hole, and its final-state part is the rest, which is negative where the hole is better screened. Satellites, multiplets and vibrations are left out.", "method": "Plane-wave PAW DFT in VASP 6.6.1, in r²SCAN, HSE06 and PBEsol, all on that one structure, with a cutoff of 450 eV, real-space projectors, Gaussian smearing of 0.05 eV, the Γ point, and the Coulomb kernel cut off across the vacuum. The PAW files are O, Zr_sv, Si_GW, H and Cl_GW. Each energy is the difference of two self-consistent total energies, with and without the hole (ΔSCF). The hole is spherical and has no spin, and the rest of the core is frozen. The runs have no spin. The electron leaves the slab. Our own classical correction turns the thin slab, with a hole in every cell, into a thick solid with one hole. It treats the hole as a charge in a layered dielectric (after Komsa and Pasquarello, Phys. Rev. Lett. 110, 095505, 2013), whose permittivity is the slab's own answer to a field in r²SCAN. With a hole the bands' fillings are held, with few or no empty bands, so VASP's warnings of too few bands and of their order are expected. The energy is minimised until a step gains under 3 meV, or for at most 16 steps (twice, if those still gain over 30), in PBEsol from the ground state's orbitals, and then in each other functional from the last one's. That aims at the state which grows out of the ground state, though where the hole pulls an empty level down, electrons can drift into it. Charges are Bader's, from critic2, and count the hole's own. They're only a rough guide to a shift, since a hole makes its atom's basin swell, and the border between two atoms of one element moves easily. So a species' gain of Bader electrons overstates what the hole draws from the slab, most of all where its atom is bonded to the surface. A bond here is a distance within about 0.4 Å of the sum of two covalent radii. For H that is 0.3 Å, so a line's fragment may be named without an H that bridges to the surface.", "scale": "The calculation gives only differences, so each functional is made to match one measured line of each element, which no shift depends on: Si 2p3/2 at 107.1 eV in SiH4 gas (our estimate from the 107.3 eV that Ozaki et al., 2016 give for Si 2p, which we take for the doublet's centre); Cl 2p3/2 at 207.39 eV in HCl gas (as given by Beach, 1985); Zr 3d5/2 at 178.8 eV from the Fermi level in zirconium (as given by the X-Ray Data Booklet), with HSE06 made to match r²SCAN on ZrCl4 gas instead; O 1s at 539.9 eV in H2O gas (as given by Ozaki et al., 2016). ", "known_errors": "Our lab check was on OH, water and small molecules on oxides, half of them on TiO₂. r²SCAN missed 14 measured shifts between two lines of one element in one sample by 0.30 eV on average, or 11% of their mean size (HSE06 by 0.31 eV and PBEsol by 0.29 eV), and by 1.1 at most, and had the right sign in 14 of the 14 of 0.2 eV or more. It missed 4 distances between lines of unlike elements by 0.34 eV on average, or 0.16% (HSE06 by 0.26 eV and PBEsol by 0.53 eV), and by 0.5 at most. That met our own marks. It had no case like this one, with such a species on this sort of substrate, so these values' errors may be larger. A transition metal's own line in a compound is less sure: r²SCAN missed 6 measured shifts of Ti, Cr, Fe and Co between gases by 0.45 eV on average, or 18% (HSE06 by 0.30 eV). The scale of Zr is set in a metallic crystal, and carries over to other materials less well. On such scales r²SCAN's binding energies of gases were off from measurements by -0.1 to +0.1 eV for Sn, -1.2 to -0.3 eV for Ti, -1.1 to -0.3 eV for Cr, +0.3 to +0.4 eV for Fe and +0.2 to +0.9 eV for Co (at most 0.3%), and no other element was tested. A distance between such a line and another element's has that error too, and shifts between like compounds should be surer. On the molecules by which we chose the PAW files, r²SCAN's shifts differed on average from those of all-electron PySCF, whose whole core relaxes, by 0.18 eV for Si (7%; 6 molecules; 0.11 eV in the final-state part alone), 0.09 eV for Cl (3%; 7 molecules; 0.03 eV in the final-state part alone), 0.05 eV for Zr (2%; 4 molecules; 0.05 eV in the final-state part alone) and 0.03 eV for O (2%; 8 molecules; 0.05 eV in the final-state part alone). In tests on a few insulators and semiconductors, a line moved by 0.03 eV on average and 0.16 at most with the holes twice as far apart, at the same coverage (21 holes, in PBEsol); by 0.03 eV on average and 0.10 at most with a thicker slab (9 holes, in PBEsol); by 0.01 eV on average and 0.08 at most with a finer k-mesh (15 holes, in PBEsol); by 0.03 eV on average and 0.13 at most with a cutoff of 600 eV and exact projectors (9 holes, in r²SCAN). Between our thin slabs of one compound, the distance of the substrate's own lines from each other varies by up to about 0.4 eV (0.7 in SrTiO₃). No shift of a surface species from a free molecule was checked against measurements, and such a one also has the error of the face's vacuum level. The lines are for this coverage, and include the field of the species in the other cells. In three PBEsol tests outside metals, a quarter of the coverage moved a line by 0.14 to 0.37 eV, or 14 to 27% of the species' change to the vacuum level. A line also depends on its structure: bonds 0.02 Å shorter moved one molecule's Hf 4f by 0.22 eV.", "substrate": {"about": "Its own lines are of a hole on one atom near the clean slab's middle, which is only 4 Å under its outermost atoms, moved by their initial-state shifts to the mean of that element's atoms there.", "binding_energy_eV": {"Zr 3d5/2": {"r²SCAN": 186.73, "HSE06": 186.76, "PBEsol": 186.43}, "O 1s": {"r²SCAN": 535.15, "HSE06": 535.18, "PBEsol": 535.34}}, "standard_deviation_of_those_atoms'_levels_in_r²SCAN_eV": {"Zr": 0.09, "O": 0.29}, "electronic_permittivity_in_the_slab's_middle_in_r²SCAN": 4.9, "change_of_the_vacuum_level_from_the_clean_face's_in_r²SCAN_eV": 0.1}, "lines": [{"line": "Si 2p3/2", "atom": "Si1", "which_is": "Si in ClH2Si, bonded to 2 H and Cl, and to O of the surface", "atoms_like_it_with_itself": 1, "bond_lengths_ang": {"H": [1.47, 1.48], "Cl": [2.13], "surface O": [1.62]}, "height_over_the_clean_face's_outermost_heavy_atom_ang": 1.6, "binding_energy_eV": {"r²SCAN": 107.26, "HSE06": 107.36, "PBEsol": 107.11}, "shifts": [{"from": "free SiH2Cl2's Si bonded to 2 H and 2 Cl", "eV": {"r²SCAN": -1.59, "HSE06": -1.53, "PBEsol": -1.63}, "initial-state_part_in_r²SCAN_eV": -0.32, "final-state_part_in_r²SCAN_eV": -1.27}], "in_r²SCAN": {"bader_charge_without_and_with_the_hole_e": [2.83, 2.28], "species'_gain_of_bader_electrons_with_the_hole": 0.32, "correction_for_the_hole's_images_already_included_eV": 2.54}}, {"line": "Cl 2p3/2", "atom": "Cl2", "which_is": "Cl, bonded to 2 Zr of the surface", "atoms_like_it_with_itself": 1, "bond_lengths_ang": {"surface Zr": [2.62, 3.13]}, "height_over_the_clean_face's_outermost_heavy_atom_ang": 0.9, "binding_energy_eV": {"r²SCAN": 203.3, "HSE06": 203.32, "PBEsol": 203.38}, "shifts": [{"from": "free SiH2Cl2's Cl bonded to Si", "eV": {"r²SCAN": -3.15, "HSE06": -3.11, "PBEsol": -3.08}, "initial-state_part_in_r²SCAN_eV": -1.23, "final-state_part_in_r²SCAN_eV": -1.92}], "in_r²SCAN": {"bader_charge_without_and_with_the_hole_e": [-0.73, 0.0], "species'_gain_of_bader_electrons_with_the_hole": 0.23, "correction_for_the_hole's_images_already_included_eV": 2.4}}, {"line": "Cl 2p3/2", "atom": "Cl3", "which_is": "Cl in ClH2Si, bonded to Si, and to Zr of the surface", "atoms_like_it_with_itself": 1, "bond_lengths_ang": {"Si": [2.13], "surface Zr": [2.91]}, "height_over_the_clean_face's_outermost_heavy_atom_ang": 2.0, "binding_energy_eV": {"r²SCAN": 205.18, "HSE06": 205.21, "PBEsol": 205.14}, "shifts": [{"from": "free SiH2Cl2's Cl bonded to Si", "eV": {"r²SCAN": -1.28, "HSE06": -1.23, "PBEsol": -1.31}, "initial-state_part_in_r²SCAN_eV": 0.16, "final-state_part_in_r²SCAN_eV": -1.44}], "in_r²SCAN": {"bader_charge_without_and_with_the_hole_e": [-0.76, 0.01], "species'_gain_of_bader_electrons_with_the_hole": 0.16, "correction_for_the_hole's_images_already_included_eV": 2.6}}, {"line": "Zr 3d5/2", "atom": "Zr4", "which_is": "surface Zr bonded to 6 O, and to Cl of the species", "atoms_like_it_with_itself": 3, "bond_lengths_ang": {"O": [2.05, 2.14, 2.15, 2.18, 2.22, 2.23], "species Cl": [2.62]}, "height_over_the_clean_face's_outermost_heavy_atom_ang": -1.3, "binding_energy_eV": {"r²SCAN": 186.8, "HSE06": 186.83, "PBEsol": 186.48}, "shifts": [{"from": "the substrate's own line", "eV": {"r²SCAN": 0.07, "HSE06": 0.07, "PBEsol": 0.06}, "initial-state_part_in_r²SCAN_eV": 0.05, "final-state_part_in_r²SCAN_eV": 0.02}], "in_r²SCAN": {"bader_charge_without_and_with_the_hole_e": [2.63, 2.66], "range_of_the_like_atoms'_initial-state_shifts_from_this_one_eV": [-0.17, 0.2], "correction_for_the_hole's_images_already_included_eV": 2.18}}, {"line": "O 1s", "atom": "O5", "which_is": "surface O bonded to 2 Zr, and to Si of the species", "atoms_like_it_with_itself": 1, "bond_lengths_ang": {"Zr": [2.16, 2.27], "species Si": [1.62]}, "height_over_the_clean_face's_outermost_heavy_atom_ang": 0.1, "binding_energy_eV": {"r²SCAN": 536.41, "HSE06": 536.42, "PBEsol": 536.48}, "shifts": [{"from": "the substrate's own line", "eV": {"r²SCAN": 1.26, "HSE06": 1.24, "PBEsol": 1.14}, "initial-state_part_in_r²SCAN_eV": 0.43, "final-state_part_in_r²SCAN_eV": 0.83}], "in_r²SCAN": {"bader_charge_without_and_with_the_hole_e": [-1.52, -0.9], "correction_for_the_hole's_images_already_included_eV": 2.37}}], "agreement_of_the_functionals": {"shifts_whose_sign_they_agree_on": 4, "shifts_whose_sign_they_disagree_on": 0, "other_shifts_within_0.1_eV_of_zero_in_one_or_more": 1, "their_mean_span": "0.08 eV, or 5% of the shifts' mean size"}, "clean_face's_top_atoms'_binding_energies_in_r²SCAN_eV": ["O bonded to 2 Zr, 0.0 Å deep: 534.21", "Zr bonded to 6 O, 1.4 Å deep: 186.75", "O bonded to 3 Zr, 0.4 Å deep: 534.88", "Zr bonded to 7 O, 1.4 Å deep: 186.50", "O bonded to 4 Zr, 2.1 Å deep: 535.05", "O bonded to 3 Zr, 0.9 Å deep: 534.73", "O bonded to 3 Zr, 2.5 Å deep: 534.99"], "structure": {"about": "In Å, with z along the outward normal. The atoms with lines are numbered, and the rest of the species and the slab's nearest atoms follow.", "cell_ang": [[11.97, 0.0, 0.0], [-4.981, 11.115, 0.0], [0.0, 0.0, 22.0]], "atoms": ["Si1 0.00 0.00 0.00", "Cl2 1.94 -2.38 -0.63", "Cl3 -1.47 1.49 0.39", "Zr4 1.44 -3.60 -2.90", "O5 0.45 0.51 -1.47", "H 1.02 0.15 1.05", "H -0.75 -1.27 0.05", "O -0.50 -4.11 -2.47", "O 1.81 -5.62 -3.51", "O 2.66 -2.04 -3.73", "Zr 1.59 -0.24 -3.14", "O 3.47 -4.13 -2.31", "O 0.21 -1.76 -3.05", "O 1.03 -3.71 -5.08", "Zr -1.24 1.62 -2.51", "O -0.16 0.86 -4.02", "O 0.19 3.18 -2.43", "O -2.32 -0.31 -2.15", "O 3.40 -0.18 -2.09", "Zr 4.51 -2.16 -2.40", "O 2.51 1.76 -3.54", "Zr -1.76 -2.38 -2.78", "O 2.68 -7.64 -2.07", "Zr 2.16 -5.55 -5.60", "Zr 2.33 -2.12 -5.88", "Zr 3.92 -6.10 -2.75", "O 3.47 -3.98 -5.79"]}, "run_times": ["the ground state of a slab in VASP, in PBEsol and then r²SCAN and then HSE06, with its answer to a field (113 atoms): 3,150 s on 16 vCPUs (Intel Xeon).", "a core hole of a slab in VASP, in PBEsol and then r²SCAN and then HSE06, 5 runs (113 atoms): 1,495 to 2,300 s each on 16 vCPUs (AMD EPYC, Intel Xeon)."]}